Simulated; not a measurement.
{"series": "one dangling bond's passivants (at H141, a dangling bond on O, backed by one Si) in a stack of SiO₂ on Si(001), by the passivant", "what_changes": "the passivant", "about": "These values are gathered from the members' own records, and the series may have further members that aren't given here. A pair of members is compared in the methods that have both. The methods disagree on it if two put it in opposite orders, each by more than any stated margin, and it's otherwise too close to tell if one is within that margin. Signs are counted likewise. A percentage is null where the mean size is within the margin. Agreement between methods doesn't show that they're right.", "quantities": [{"quantity": "the binding energy against the free atoms or radicals, in eV, with the Fermi level at mid-gap in Si", "methods_and_checks": ["Plane-wave PAW DFT, with waves that fade out about a cutoff of 510 eV and end at 561, the one k-point (¼, ¼, ¼) and 0.01 eV of Gaussian smearing. The meta-GGA r²SCAN and the screened hybrid HSE06 each relaxed all the atoms, at a fixed lattice. The learned potential PET-MAD proposed the forms. Each defect is in its lowest held charge, and a group such as OH is whole unless a note says otherwise. A layer's band edges are calculated apart, in the same functional on a k-mesh, and lined up by the potential at its inner atoms. They are the bulk material's, and lack a thin layer's confinement, though a monolayer's are those of the lone sheet. A crystal's have r²SCAN's shift from spin–orbit coupling, which nothing else has, and a glass's lie in the tails of its bands. Against 10 measured activation energies of H₂'s reaction with dangling bonds and of the H's loss, with zero-point terms, HSE06 was 0.35 eV off on average (16% of their size). That missed our marks, but beat predicting no change between like cases. The others' mean misses were: HISS 0.36 eV (17%), r²SCAN 0.39 eV (18%). At the Si and Ge of a channel, its barriers counted from H₂ in the gas were on average 0.33 eV too low (21%), and its energies to free an H atom 0.48 eV too high (18%). Some of the measured barriers count from H₂ dissolved in the oxide, which could move that first error by 0.1 eV (6%) either way. Those are all in Si, SiGe, SiC or SiO₂, and no other material's, passivant's or step's energy was checked. r²SCAN's anharmonic X–H stretches were on average 2.6% from 12 measured ones, some of them on free surfaces. That failed our check, as it did no better between like cases than predicting no change. Against 10 measured levels of dangling bonds at Si and SiC under SiO₂, HSE06 was 0.58 eV off on average (28% of the gap). That failed our check, as it did no better between like cases than predicting no change. On Si its +1/0 levels were on average 0.31 eV too low (28%), and its 0/−1 levels 0.13 eV too high (12%). On SiC those of a C adatom over a second-layer C, which may not be the measured centre, were 2.01 eV too high (62%). Against 46 measured levels of main-group defects in bulk crystals, placed in the middle of such stacks' channels, HSE06 gave a value for 43, and was 0.13 eV off on average (7% of the gap). That missed our marks, but beat predicting no change between like cases. Against 24 measured levels of transition metals placed likewise, HSE06 was 0.18 eV off on average (13% of the gap). That passed our check. Against 9 measured levels in insulators, which are less surely assigned, HSE06 gave a value for 7, and was 0.54 eV off on average (8% of the insulator's calculated gap), mostly too low. That missed our marks, but beat predicting no change between like cases. Against 36 measured valence offsets at insulators, HSE06 was 0.73 eV off on average (36% of their size), mostly too low. That missed our marks, but beat predicting no change between like cases. HSE06's isotropic hyperfine couplings were a median of 22% from 9 measured ones. That missed our marks, but beat predicting no change between like cases. For SiO₂ on Si(001), the HSE06 barrier for holes from Si into amorphous SiO₂, as a mean over its interfaces, is 0.74 eV (17%) under the median of 4 laboratories' measurements. For SiO₂ on Si(001), the HSE06 barrier for electrons from the valence edge of Si into amorphous SiO₂, as a mean over its interfaces, is 0.49 eV (12%) under the median of 2 laboratories' measurements."], "members": [{"member": "CH₃", "note": "At mid-gap HSE06 has the charge −1 when bare, and 0 with the passivant. The stack was built round an H atom at this site, so a larger passivant may have less room than one that was there as the insulator grew.", "HSE06": 2.55, "HISS": 2.7, "r²SCAN": 2.35}, {"member": "F", "note": "At mid-gap HSE06 has the charge −1 when bare, and −2 with the passivant. The stack was built round an H atom at this site, so a larger passivant may have less room than one that was there as the insulator grew. In HSE06's charge −1 the passivant has left the defect's own atoms, and bonds to Si165. In HSE06's charge −2 the passivant has left the defect's own atoms, and bonds to Si165. With the passivant: In HSE06's charge −1 and −2 every held start rebonded, so that the defect left the site at which it was made, or spread into the glass. A level to a charge that stayed includes that rearrangement, which needn't be undone when the carrier returns.", "HSE06": 1.86, "HISS": 1.87, "r²SCAN": 2.23}, {"member": "H", "note": "At mid-gap HSE06 has the charge −1 when bare, and 0 with the passivant.", "HSE06": 4.08, "HISS": 4.23, "r²SCAN": 3.92}, {"member": "OH", "note": "At mid-gap HSE06 has the charge −1 when bare, and 0 with the passivant. The stack was built round an H atom at this site, so a larger passivant may have less room than one that was there as the insulator grew.", "HSE06": 0.78, "HISS": 0.75, "r²SCAN": 0.7}], "agreement": {"margin": 0.05, "all methods": {"on_each_member's_sign": {"agree": 4, "disagree": 0}, "on_each_pair's_order": {"agree": 6, "disagree": 0}}, "HISS against HSE06": {"on_each_member's_sign": {"agree": 4, "disagree": 0}, "on_each_pair's_order": {"agree": 6, "disagree": 0}, "mean_difference": 0.07, "mean_absolute_difference_as_percent_of_the_mean_size": 3.7, "mean_absolute_difference_in_changes_between_members_as_percent_of_their_mean_size": 6.4}, "r²SCAN against HSE06": {"on_each_member's_sign": {"agree": 4, "disagree": 0}, "on_each_pair's_order": {"agree": 6, "disagree": 0}, "mean_difference": -0.0175, "mean_absolute_difference_as_percent_of_the_mean_size": 8.7, "mean_absolute_difference_in_changes_between_members_as_percent_of_their_mean_size": 16.9}}}, {"quantity": "the energy that passivation takes up, in eV, with atoms exchanged with their elements and the Fermi level at mid-gap in Si", "methods_and_checks": ["Plane-wave PAW DFT, with waves that fade out about a cutoff of 510 eV and end at 561, the one k-point (¼, ¼, ¼) and 0.01 eV of Gaussian smearing. The meta-GGA r²SCAN and the screened hybrid HSE06 each relaxed all the atoms, at a fixed lattice. The learned potential PET-MAD proposed the forms. Each defect is in its lowest held charge, and a group such as OH is whole unless a note says otherwise. A layer's band edges are calculated apart, in the same functional on a k-mesh, and lined up by the potential at its inner atoms. They are the bulk material's, and lack a thin layer's confinement, though a monolayer's are those of the lone sheet. A crystal's have r²SCAN's shift from spin–orbit coupling, which nothing else has, and a glass's lie in the tails of its bands. Against 10 measured activation energies of H₂'s reaction with dangling bonds and of the H's loss, with zero-point terms, HSE06 was 0.35 eV off on average (16% of their size). That missed our marks, but beat predicting no change between like cases. The others' mean misses were: HISS 0.36 eV (17%), r²SCAN 0.39 eV (18%). At the Si and Ge of a channel, its barriers counted from H₂ in the gas were on average 0.33 eV too low (21%), and its energies to free an H atom 0.48 eV too high (18%). Some of the measured barriers count from H₂ dissolved in the oxide, which could move that first error by 0.1 eV (6%) either way. Those are all in Si, SiGe, SiC or SiO₂, and no other material's, passivant's or step's energy was checked. r²SCAN's anharmonic X–H stretches were on average 2.6% from 12 measured ones, some of them on free surfaces. That failed our check, as it did no better between like cases than predicting no change. Against 10 measured levels of dangling bonds at Si and SiC under SiO₂, HSE06 was 0.58 eV off on average (28% of the gap). That failed our check, as it did no better between like cases than predicting no change. On Si its +1/0 levels were on average 0.31 eV too low (28%), and its 0/−1 levels 0.13 eV too high (12%). On SiC those of a C adatom over a second-layer C, which may not be the measured centre, were 2.01 eV too high (62%). Against 46 measured levels of main-group defects in bulk crystals, placed in the middle of such stacks' channels, HSE06 gave a value for 43, and was 0.13 eV off on average (7% of the gap). That missed our marks, but beat predicting no change between like cases. Against 24 measured levels of transition metals placed likewise, HSE06 was 0.18 eV off on average (13% of the gap). That passed our check. Against 9 measured levels in insulators, which are less surely assigned, HSE06 gave a value for 7, and was 0.54 eV off on average (8% of the insulator's calculated gap), mostly too low. That missed our marks, but beat predicting no change between like cases. Against 36 measured valence offsets at insulators, HSE06 was 0.73 eV off on average (36% of their size), mostly too low. That missed our marks, but beat predicting no change between like cases. HSE06's isotropic hyperfine couplings were a median of 22% from 9 measured ones. That missed our marks, but beat predicting no change between like cases. For SiO₂ on Si(001), the HSE06 barrier for holes from Si into amorphous SiO₂, as a mean over its interfaces, is 0.74 eV (17%) under the median of 4 laboratories' measurements. For SiO₂ on Si(001), the HSE06 barrier for electrons from the valence edge of Si into amorphous SiO₂, as a mean over its interfaces, is 0.49 eV (12%) under the median of 2 laboratories' measurements."], "members": [{"member": "CH₃", "note": "At mid-gap HSE06 has the charge −1 when bare, and 0 with the passivant. The stack was built round an H atom at this site, so a larger passivant may have less room than one that was there as the insulator grew.", "HSE06": -1.44, "HISS": -1.71, "r²SCAN": -1.25}, {"member": "Cl in place of the O", "note": "At mid-gap HSE06 has the charge −1 when bare, and 0 with the passivant.", "HSE06": 0.17, "HISS": 0.14, "r²SCAN": 0.26}, {"member": "F", "note": "At mid-gap HSE06 has the charge −1 when bare, and −2 with the passivant. The stack was built round an H atom at this site, so a larger passivant may have less room than one that was there as the insulator grew. In HSE06's charge −1 the passivant has left the defect's own atoms, and bonds to Si165. In HSE06's charge −2 the passivant has left the defect's own atoms, and bonds to Si165. With the passivant: In HSE06's charge −1 and −2 every held start rebonded, so that the defect left the site at which it was made, or spread into the glass. A level to a charge that stayed includes that rearrangement, which needn't be undone when the carrier returns.", "HSE06": -1.08, "HISS": -1.22, "r²SCAN": -1.37}, {"member": "F in place of the O", "note": "At mid-gap HSE06 has the charge −1 when bare, and 0 with the passivant.", "HSE06": -2.5, "HISS": -2.65, "r²SCAN": -2.31}, {"member": "H", "note": "At mid-gap HSE06 has the charge −1 when bare, and 0 with the passivant.", "HSE06": -1.81, "HISS": -1.97, "r²SCAN": -1.59}, {"member": "OH", "note": "At mid-gap HSE06 has the charge −1 when bare, and 0 with the passivant. The stack was built round an H atom at this site, so a larger passivant may have less room than one that was there as the insulator grew.", "HSE06": -0.4, "HISS": -0.52, "r²SCAN": -0.25}], "agreement": {"margin": 0.05, "all methods": {"on_each_member's_sign": {"agree": 6, "disagree": 0}, "on_each_pair's_order": {"agree": 14, "disagree": 1}}, "HISS against HSE06": {"on_each_member's_sign": {"agree": 6, "disagree": 0}, "on_each_pair's_order": {"agree": 15, "disagree": 0}, "mean_difference": -0.145, "mean_absolute_difference_as_percent_of_the_mean_size": 11.8, "mean_absolute_difference_in_changes_between_members_as_percent_of_their_mean_size": 7.4}, "r²SCAN against HSE06": {"on_each_member's_sign": {"agree": 6, "disagree": 0}, "on_each_pair's_order": {"agree": 14, "disagree": 1}, "mean_difference": 0.0917, "mean_absolute_difference_as_percent_of_the_mean_size": 15.3, "mean_absolute_difference_in_changes_between_members_as_percent_of_their_mean_size": 16.1}}}]}